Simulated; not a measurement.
{"formula": "YRhSn", "space_group": "Pnma", "property": "Bader charges", "method": {"name": "r²SCAN, with Bader's analysis of the density", "program": "our DFT code", "known_error": "In our tests on over 100 crystals, our DFT code's and VASP's mean charges of an element differed by 0.01 e in the median, and by about 0.3 e at most, in perchlorates, where our DFT code's match a calculation with all the electrons."}, "notes": ["A Bader charge is not an oxidation state: in a salt it's usually smaller, and in an alloy it also counts how the atoms share the space.", "Our own script averages the atoms' charges, and gives any maximum of the density on a bond between two like atoms of a non-metal or metalloid to those atoms.", "Electrons between the atoms, as in an electride, count as an atom's unless the density has a maximum there.", "The values leave out spin–orbit coupling."], "values": {"mean_charges_e": {"Y": 1.67, "Rh": -1.46, "Sn": -0.21}, "mean_basin_volumes_Å3": {"Y": 15.7, "Rh": 24.7, "Sn": 23.1}}, "structure": {"cell": {"a": 7.011, "b": 4.577, "c": 7.914}, "sites": [["Y", "4c", 0.0227, 0.25, 0.1896], ["Rh", "4c", 0.2723, 0.25, 0.9001], ["Sn", "4c", 0.1668, 0.25, 0.5747]], "relaxed_in": "r²SCAN", "starting_structure": "a calculated one from the Alexandria database"}, "ground_state": {"method": "r²SCAN", "program": "our DFT code", "energy_above_hull_meV_per_atom": 0, "magnetic_order": "none"}, "run_times": {"this_property": ["Our DFT code, r²SCAN single point with Bader charges (12 atoms, 360 k-points): 9 s on 16 vCPUs (AMD EPYC)."]}}